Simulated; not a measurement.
{"formula": "Cs2TlAg3Cl6", "space_group": "P4/mmm", "property": "electric field gradients and quadrupole couplings", "method": {"name": "r²SCAN+rVV10", "program": "dft", "known_error": "In our tests on 74 crystals, 83 quadrupole couplings of various elements lay typically 10% from the measured ones, and within 25% four times in five, though small ones can be far off."}, "notes": ["The gradients are for atoms at rest. Vzz is the tensor's principal value of largest size. A coupling is the size of eQVzz/h, for the isotope's tabulated quadrupole moment Q (Stone, IAEA, INDC(NDS)-0833, 2021). A site's number counts its element's sites in the structure's order.", "Spin–orbit coupling is left out, which can move the gradients at and beside Tl. In our tests it moved some heavy elements' by next to nothing, and Bi's in Bi₂Se₃ by over half.", "We haven't compared a gradient at Tl with measurement, so the known error doesn't cover it.", "The remaining notes are on the crystal's structure and ground state.", "r²SCAN+rVV10 puts Cu's and Ag's filled d levels too high, so such a compound's gap is typically 1 to 2 eV too narrow, and can close."], "caution": "The crystal's structure or ground state is in some doubt; see the notes after the results.", "values": {"sites": {"Cs": {"Vzz_1e21_V_per_m2": 4.52, "asymmetry": 0.0, "isotope": "133Cs", "quadrupole_coupling_size_MHz": 0.375, "highest_NQR_line_MHz": 0.08}, "Tl": {"Vzz_1e21_V_per_m2": -0.44, "asymmetry": 0.0}, "Ag1": {"Vzz_1e21_V_per_m2": -21.0, "asymmetry": 0.0}, "Ag2": {"Vzz_1e21_V_per_m2": 16.1, "asymmetry": 0.0}, "Cl1": {"Vzz_1e21_V_per_m2": 12.3, "asymmetry": 0.0, "Vzz_axis": "along c (towards a neighbouring Ag)", "isotope": "35Cl", "quadrupole_coupling_size_MHz": 24.3, "highest_NQR_line_MHz": 12.2}, "Cl2": {"Vzz_1e21_V_per_m2": 8.39, "asymmetry": 0.17, "Vzz_axis": "at right angles to c (towards a neighbouring Ag)", "isotope": "35Cl", "quadrupole_coupling_size_MHz": 16.6, "highest_NQR_line_MHz": 8.32}}}, "structure": {"cell": {"a": 5.178, "c": 14.518}, "sites": [["Cs", "2g", 0, 0, 0.2884], ["Tl", "1a", 0, 0, 0], ["Ag", "1d", 0.5, 0.5, 0.5], ["Ag", "2h", 0.5, 0.5, 0.1059], ["Cl", "2h", 0.5, 0.5, 0.3407], ["Cl", "4i", 0, 0.5, 0.1323]], "relaxed_in": "r²SCAN+rVV10", "starting_structure": "a calculated one from the Alexandria database"}, "ground_state": {"method": "r²SCAN+rVV10", "program": "dft", "energy_above_hull_meV_per_atom": 83, "magnetic_order": "none"}, "notes_on_the_results": {"notes": ["By Löwdin's projections, Cl1's p orbital along the axis of Vzz holds 1.73 electrons, and the two across it 1.90 each on average; Cl2's p orbital along the axis of Vzz holds 1.79 electrons, and the two across it 1.85 each on average. These counts move charge from anions to cations, so they compare only between sites with like neighbours, and to about 0.03 electron. In our tests an imbalance of under 0.2 electron followed the gradient poorly.", "The remaining notes are on the crystal's structure and ground state.", "The crystal's relaxation moved far from the starting structure."]}, "run_times": {"this_property": ["r²SCAN+rVV10 single point with electric field gradients (12 atoms, 100 k-points): 28 s on 4 vCPUs (Intel Xeon).", "r²SCAN+rVV10 single point (12 atoms, 100 k-points): 35 s on 4 vCPUs (Intel Xeon).", "Together these used 4.2 vCPU-minutes."]}}